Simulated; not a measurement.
{"series": "CoCp(CO)2* → CoCp(CO)* + CO* (Cp is cyclopentadienyl, C5H5), on the clean faces of conductors", "what_changes": "the face", "about": "These values are gathered from the members' own records, and the series may have further members that aren't given here. A pair of members is compared in the methods that have both. The methods disagree on it if two put it in opposite orders, each by more than any stated margin, and it's otherwise too close to tell if one is within that margin. Signs are counted likewise. A percentage is null where the mean size is within the margin. Agreement between methods doesn't show that they're right.", "quantities": [{"quantity": "the reaction's energy, in eV", "methods_and_checks": ["Plane-wave PAW DFT. rev-vdW-DF2 made the structures and vibrations, from starts that learned potentials proposed, and r²SCAN+rVV10, optB88-vdW and RPBE are single points on those structures. optB88-vdW is close kin to rev-vdW-DF2, so their agreement shows little, and RPBE has no dispersion, so it binds large fragments too weakly. A star marks what is adsorbed. Each fragment is alone in its cell on a clean face, where a film that grows is crowded and rough. Energies are electronic, with no zero-point energy unless they say so. Against 9 binding energies of H, O and small molecules on Ru, Rh and Ir, derived from measurements, the mean absolute error was 0.33 eV (29% of the mean size) in rev-vdW-DF2, 0.49 (43%) in r²SCAN+rVV10, 0.33 (29%) in optB88-vdW and 0.29 (25%) in RPBE. In rev-vdW-DF2, all of them were too strong. RPBE's error is mostly that of NH₃ and two alkanes, which it binds too weakly or not at all. In rev-vdW-DF2, 7 differences between them of over 0.2 eV (0.61 on average) were 25% off, and 100% had the right sign. So rev-vdW-DF2 missed our pass mark (0.2 eV and 25%, with differences under 50% off and 85% right in sign). Trends between faces are barely tested. No measured case had a halogen, a precursor or a large ligand, or was on Mo or a compound. In all 26 whole reactions that were checked against tabulated enthalpies (of metal halides, carbonyls and RuO₄), all four methods put the way from the gaseous precursor to the film too far uphill, by a mean 1.6 to 1.9 eV a molecule (47% to 57% of the mean size). Their spread doesn't show this error, and how it's shared among the steps is unknown."], "members": [{"member": "Co(0001)", "note": "CoCp(CO)2* changes the cell's moment by -2.1 μB in rev-vdW-DF2, but by +0.0 in r²SCAN+rVV10, so their magnetic states may differ.", "rev-vdW-DF2": -0.28, "r²SCAN+rVV10": -0.15, "optB88-vdW": -0.33, "RPBE": -0.56}, {"member": "CoAl(110)", "note": "CoCp(CO)2* had the program's warning on its electronic state: unconfirmed nonmagnetic state.", "rev-vdW-DF2": -0.75, "r²SCAN+rVV10": -0.96, "optB88-vdW": -0.72, "RPBE": -0.81}, {"member": "CoSi(100)", "rev-vdW-DF2": -1.27, "r²SCAN+rVV10": -1.41, "optB88-vdW": -1.16, "RPBE": -1.19}, {"member": "CoSi₂(110)", "rev-vdW-DF2": -1.24, "r²SCAN+rVV10": -1.34, "optB88-vdW": -1.21, "RPBE": -1.46}, {"member": "CoSi₂(111)", "rev-vdW-DF2": -0.99, "r²SCAN+rVV10": -1.06, "optB88-vdW": -0.85, "RPBE": -0.9}], "agreement": {"margin": 0.05, "all methods but RPBE": {"on_each_member's_sign": {"agree": 5, "disagree": 0}, "on_each_pair's_order": {"agree": 9, "disagree": 0, "too_close_to_tell": 1}}, "all methods": {"on_each_member's_sign": {"agree": 5, "disagree": 0}, "on_each_pair's_order": {"agree": 9, "disagree": 1}}, "r²SCAN+rVV10 against rev-vdW-DF2": {"on_each_member's_sign": {"agree": 5, "disagree": 0}, "on_each_pair's_order": {"agree": 9, "disagree": 0, "too_close_to_tell": 1}, "mean_difference": -0.078, "mean_absolute_difference_as_percent_of_the_mean_size": 14.3, "mean_absolute_difference_in_changes_between_members_as_percent_of_their_mean_size": 30.4}, "optB88-vdW against rev-vdW-DF2": {"on_each_member's_sign": {"agree": 5, "disagree": 0}, "on_each_pair's_order": {"agree": 9, "disagree": 0, "too_close_to_tell": 1}, "mean_difference": 0.052, "mean_absolute_difference_as_percent_of_the_mean_size": 7.9, "mean_absolute_difference_in_changes_between_members_as_percent_of_their_mean_size": 18.6}, "RPBE against rev-vdW-DF2": {"on_each_member's_sign": {"agree": 5, "disagree": 0}, "on_each_pair's_order": {"agree": 9, "disagree": 0, "too_close_to_tell": 1}, "mean_difference": -0.078, "mean_absolute_difference_as_percent_of_the_mean_size": 16.1, "mean_absolute_difference_in_changes_between_members_as_percent_of_their_mean_size": 42.1}}}, {"quantity": "the barrier, as the rise from the reactants to the highest of them, the top and the products, in eV", "methods_and_checks": ["Plane-wave PAW DFT. rev-vdW-DF2 made the structures and vibrations, from starts that learned potentials proposed, and r²SCAN+rVV10, optB88-vdW and RPBE are single points on those structures. optB88-vdW is close kin to rev-vdW-DF2, so their agreement shows little, and RPBE has no dispersion, so it binds large fragments too weakly. A star marks what is adsorbed. Each fragment is alone in its cell on a clean face, where a film that grows is crowded and rough. Energies are electronic, with no zero-point energy unless they say so. Against 15 barriers of small molecules on Ru, Rh, Ir and NiAl, derived from measurements (three are those of functionals that match molecular beams, one of them RPBE), the mean absolute error was 0.41 eV (46% of the mean size) in rev-vdW-DF2, 0.50 (55%) in r²SCAN+rVV10, 0.35 (39%) in optB88-vdW and 0.16 (18%) in RPBE. On average rev-vdW-DF2 put the 7 from the gas 0.56 eV (77%) too low, the 5 splittings on the surface 0.29 eV (31%) too low and the 3 recombinations 0.28 eV (22%) too high. In rev-vdW-DF2, 29 differences between them of over 0.2 eV (0.87 on average) were 58% off, and 86% had the right sign. So rev-vdW-DF2 missed our pass mark (0.2 eV and 25%, with differences under 50% off and 85% right in sign). RPBE met it. Trends between faces are barely tested. No measured case had a halogen, a precursor or a large ligand, or was on Mo or a silicide. In all 26 whole reactions that were checked against tabulated enthalpies (of metal halides, carbonyls and RuO₄), all four methods put the way from the gaseous precursor to the film too far uphill, by a mean 1.6 to 1.9 eV a molecule (47% to 57% of the mean size). Their spread doesn't show this error, and how it's shared among the steps is unknown."], "members": [{"member": "Co(0001)", "note": "CoCp(CO)2* changes the cell's moment by -2.1 μB in rev-vdW-DF2, but by +0.0 in r²SCAN+rVV10, so their magnetic states may differ. The top changes the cell's moment by -2.1 μB in rev-vdW-DF2, but by +0.4 in r²SCAN+rVV10, so their magnetic states may differ.", "rev-vdW-DF2": 0.16, "r²SCAN+rVV10": 0.21, "optB88-vdW": 0.13, "RPBE": 0.12}, {"member": "CoAl(110)", "note": "CoCp(CO)2* had the program's warning on its electronic state: unconfirmed nonmagnetic state. The top had the program's warning on its electronic state: unconfirmed nonmagnetic state. On PET-MAD the molecule broke as it landed in 22 of 112 tries, so it probably also has a faster way to split than this one.", "rev-vdW-DF2": 0.03, "r²SCAN+rVV10": 0.0, "optB88-vdW": 0.02, "RPBE": 0.04}, {"member": "CoSi(100)", "rev-vdW-DF2": 0.24, "r²SCAN+rVV10": 0.32, "optB88-vdW": 0.36, "RPBE": 0.53}, {"member": "CoSi₂(110)", "note": "On PET-MAD the molecule broke as it landed in 24 of 112 tries, so it probably also has a faster way to split than this one.", "rev-vdW-DF2": 0.38, "r²SCAN+rVV10": 0.5, "optB88-vdW": 0.33, "RPBE": 0.45}, {"member": "CoSi₂(111)", "rev-vdW-DF2": 0.85, "r²SCAN+rVV10": 0.96, "optB88-vdW": 0.88, "RPBE": 1.04}], "agreement": {"margin": 0.05, "all methods but RPBE": {"on_each_member's_sign": {"agree": 4, "disagree": 0, "too_close_to_tell": 1}, "on_each_pair's_order": {"agree": 9, "disagree": 0, "too_close_to_tell": 1}}, "all methods": {"on_each_member's_sign": {"agree": 4, "disagree": 0, "too_close_to_tell": 1}, "on_each_pair's_order": {"agree": 9, "disagree": 1}}, "r²SCAN+rVV10 against rev-vdW-DF2": {"on_each_member's_sign": {"agree": 4, "disagree": 0, "too_close_to_tell": 1}, "on_each_pair's_order": {"agree": 10, "disagree": 0}, "mean_difference": 0.066, "mean_absolute_difference_as_percent_of_the_mean_size": 23.5, "mean_absolute_difference_in_changes_between_members_as_percent_of_their_mean_size": 19.4}, "optB88-vdW against rev-vdW-DF2": {"on_each_member's_sign": {"agree": 4, "disagree": 0, "too_close_to_tell": 1}, "on_each_pair's_order": {"agree": 9, "disagree": 0, "too_close_to_tell": 1}, "mean_difference": 0.012, "mean_absolute_difference_as_percent_of_the_mean_size": 14.5, "mean_absolute_difference_in_changes_between_members_as_percent_of_their_mean_size": 21.5}, "RPBE against rev-vdW-DF2": {"on_each_member's_sign": {"agree": 4, "disagree": 0, "too_close_to_tell": 1}, "on_each_pair's_order": {"agree": 9, "disagree": 1}, "mean_difference": 0.104, "mean_absolute_difference_as_percent_of_the_mean_size": 36.1, "mean_absolute_difference_in_changes_between_members_as_percent_of_their_mean_size": 45.2}}}]}